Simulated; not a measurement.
{"molecule": "C3F6", "what": "The cross section and rate for the ionisation of hexafluoropropene by electrons, with its polarisability, in the gas", "formula": "C3F6", "smiles": "FC(F)=C(F)C(F)(F)F", "about": "Each species is calculated as one molecule in vacuum, in its lowest form found. Molecules are chosen to fill series, and some have never been made.", "series": ["The ions of unsaturated perfluorocarbons, in the gas", "The ions of fluoropropenes, in the gas", "The ions of the trifluorovinyl compounds C2F3X, in the gas"], "method": {"structure": "The lowest form found of the neutral, a singlet, from starts that the learned potential OrbMol-v2 proposed. It was relaxed in ωB97X-D3(BJ), in PySCF.", "cross_section": "The binary-encounter-Bethe (BEB) model of Kim and Rudd (Phys. Rev. A 50, 3954), a formula with no fitted constant, on the binding and kinetic energies of Hartree–Fock orbitals from PySCF 2.15.1. Those are in def2-TZVP. The level with the largest share (99%) of the orbital that ωB97X-D3(BJ)'s ion lacks is moved to ωB97M-V's vertical ionisation energy, as is any that lies above that, and the others keep Hartree–Fock's energies, which are often too deep. The rates depend strongly on those levels, so they're rougher than the peak. It's the total over all the ions that a collision gives, but leaves out excitation followed by autoionisation. Orbitals of like energies are listed together.", "on_G₀W₀'s_levels": "The same sum, on ωB97X-D3(BJ)'s orbitals in that basis, with their binding energies from PySCF's G₀W₀ (density-fitted, by analytic continuation), and with no level moved. Each estimates a band of the photoelectron spectrum, without spin–orbit coupling, though beyond about 20 eV a real band often breaks up into satellites. Levels that DFT puts deeper than 40 eV only keep DFT's energies, and are marked so. A level's make-up is Löwdin's, in the free atoms' orbitals.", "dipole_and_polarisability": "ωB97M-V without its VV10 term, in PySCF, with all electrons in x2c-TZVPPall and diffuse functions. The polarisability is the electronic part alone, from the dipole in small static fields."}, "checks_against_measurements": ["On 13 measured peak cross sections of main-group molecules (etchants, CO2 and halides of Si, Ga, Ge and Sn), BEB on Hartree–Fock's levels is off by a mean of 1.54 Å² (20.6%), and it misses the limits that were set beforehand (20% in values, 50% in their differences, and 85% of those with the right sign). Its mean signed error is -9.8%, and its largest is 3.71 Å². Its differences between related molecules are 38% off, and 10 of the 11 that are clearly not zero have the right sign. On those 13, BEB on G₀W₀'s levels is off by 22.7%, and misses the limits too. On 7 more (alcohols, oxides of nitrogen and C2H2), which are too few to judge, the two are off by 12.5% and 20.6%, or 16.1% and 19.5% with a rough value for SiMe4.", "The rates, and the cross sections away from the peak, aren't checked.", "On 240 measured photoelectron bands up to 20 eV, of 50 small closed-shell molecules with no metal (matched in order), G₀W₀ is off by a mean of 0.24 eV (1.6%) and at most 1.0 eV, which passes the limit of 3% that was set beforehand. On 58 measured first bands of closed shells, many with heavy atoms, G₀W₀ is off by a mean of 0.15 eV (1.3%) and at most 0.5 eV, which passes the limit of 3% that was set beforehand. Radicals' aren't checked.", "On 16 measured polarisabilities (of hydrides, halides, three metallocenes and OsO4), ωB97M-V is off by a mean of 0.31 Å³ (3.6%), which passes the limit of 6% that was set beforehand, as do its trends. Its mean signed error is -2.2%, and its largest is 0.93 Å³. Its differences between related molecules are 11% off, and 23 of the 23 that are clearly not zero have the right sign."], "vertical_ionisation_energy_eV": {"ωB97M-V": 10.9, "PBE0-D3(BJ)": 10.86, "r²SCAN-D4": 10.62, "B2GP-PLYP-D3(BJ)": 11.03, "CCSD(T)": 11.19}, "Hartree–Fock_orbitals_[binding_eV,kinetic_eV,electrons]": [[11.7, 52.5, 2, "moved to the ionisation energy"], [16.6, 79.6, 2], [18.5, 93.3, 6], [19.3, 87.8, 4], [19.8, 86.7, 8], [20.3, 80.3, 2], [21.9, 75.8, 4], [22.9, 75.6, 4], [23.3, 75.1, 2], [23.9, 66.3, 2], [25.2, 76.7, 2], [27.7, 72.6, 2], [31.0, 59.3, 2], [45.4, 104.0, 8], [47.6, 93.2, 4], [312.0, 436.2, 6], [717.5, 1013.4, 12]], "BEB_cross_section_Å²": {"12 eV": 0.0866, "15 eV": 0.327, "20 eV": 0.832, "30 eV": 3.38, "50 eV": 6.88, "70 eV": 8.54, "100 eV": 9.44, "200 eV": 8.94, "500 eV": 6.05, "1000 eV": 3.89}, "its_peak": {"eV": 122, "Å²": 9.56}, "BEB_rate_coefficient_for_Maxwellian_electrons_m³_per_s": {"kT = 2 eV": {"value": 5e-17, "with_the_methods'_highest_and_lowest_ionisation_energies": [4.2e-17, 5.9e-17]}, "kT = 3 eV": {"value": 4.9e-16, "with_the_methods'_highest_and_lowest_ionisation_energies": [4.4e-16, 5.4e-16]}, "kT = 5 eV": {"value": 4.3e-15, "with_the_methods'_highest_and_lowest_ionisation_energies": [4.1e-15, 4.5e-15]}, "kT = 10 eV": {"value": 3.4e-14, "with_the_methods'_highest_and_lowest_ionisation_energies": [3.3e-14, 3.5e-14]}}, "on_G₀W₀'s_levels": {"G₀W₀_levels_[binding_eV,kinetic_eV,electrons,make-up]": [[11.1, 61.6, 2, "59% C 2p, 36% F 2p"], [14.7, 84.6, 2, "75% F 2p"], [15.8, 96.6, 2, "100% F 2p"], [16.2, 94.0, 4, "98% F 2p"], [16.9, 89.3, 4, "96% F 2p"], [17.3, 86.9, 8, "96% F 2p"], [17.8, 78.5, 2, "90% F 2p"], [19.4, 67.0, 2, "69% F 2p, 29% C 2p"], [19.8, 80.9, 2, "79% F 2p"], [20.7, 76.4, 4, "72% F 2p"], [21.2, 76.8, 2, "71% F 2p"], [21.5, 66.9, 2, "57% F 2p, 35% C 2p"], [22.7, 79.8, 2, "65% F 2p"], [24.6, 74.4, 2, "38% F 2p, 22% C 2p"], [27.1, 61.4, 2, "42% C 2s, 30% C 2p"], [39.0, 104.6, 6, "81% F 2s"], [39.6, 102.9, 2, "77% F 2s"], [40.2, 89.1, 2, "68% F 2s, 23% C 2s", "DFT's"], [41.2, 94.4, 2, "71% F 2s"], [285.3, 435.7, 6, "99% C 1s", "DFT's"], [675.5, 1012.8, 12, "100% F 1s", "DFT's"]], "BEB_cross_section_Å²": {"12 eV": 0.0588, "15 eV": 0.274, "20 eV": 1.35, "30 eV": 4.66, "50 eV": 8.64, "70 eV": 10.4, "100 eV": 11.3, "200 eV": 10.5, "500 eV": 6.99, "1000 eV": 4.47}, "its_peak": {"eV": 116, "Å²": 11.4}, "BEB_rate_coefficient_for_Maxwellian_electrons_m³_per_s": {"kT = 2 eV": 5e-17, "kT = 3 eV": 5.8e-16, "kT = 5 eV": 5.8e-15, "kT = 10 eV": 4.5e-14}, "agreement": "Its first level, at 11.11 eV, is 2% above ωB97M-V's vertical ionisation energy. Its peak is 19% above that on Hartree–Fock's levels, and its rate at kT = 3 eV is 19% above theirs."}, "in_ωB97M-V": {"dipole_moment_D": 1.06, "mean_polarisability_Å³": 6.49}, "atoms_in_ωB97X-D3(BJ)_Å": "F 0.000 0.000 0.000; C -1.165 -0.481 0.357; F -1.081 -1.729 0.742; C -2.277 0.240 0.319; F -2.217 1.512 -0.098; C -3.665 -0.198 0.692; F -4.489 -0.096 -0.361; F -3.690 -1.462 1.121; F -4.159 0.587 1.661", "run_times": ["ωB97X-D3(BJ) relaxations of a neutral species, with its vibrations, and its single points in four functionals and with spin–orbit coupling, and its ions at that structure, its Hartree–Fock orbitals and its dipole in small fields, in PySCF (9 atoms): 454 s on 8 vCPUs (AMD EPYC).", "ωB97X-D3(BJ) single points of a neutral and its cation, with the neutral's Hartree–Fock orbitals and G0W0 levels, in PySCF (9 atoms): 79 s on 4 vCPUs (AMD EPYC)."]}